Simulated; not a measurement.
{"series": "SiH3N(CH3)2* → SiH2N(CH3)2* + H* on TaSi₂(10-12)", "what_changes": "the layer that covers the face", "about": "These values are gathered from the members' own records, and the series may have further members that aren't given here. A pair of members is compared in the methods that have both. The methods disagree on it if two put it in opposite orders, each by more than any stated margin, and it's otherwise too close to tell if one is within that margin. Signs are counted likewise. A percentage is null where the mean size is within the margin. Agreement between methods doesn't show that they're right.", "quantities": [{"quantity": "the top above the free molecule, in eV", "methods_and_checks": ["Plane-wave PAW DFT. rev-vdW-DF2 made the structures and vibrations, from starts that learned potentials proposed, and r²SCAN+rVV10, optB88-vdW and RPBE are single points on those structures. optB88-vdW is close kin to rev-vdW-DF2, so their agreement shows little. RPBE has no dispersion, so it binds large fragments too weakly, to the slab and to each other. A star marks what is adsorbed. Energies are electronic, with no zero-point energy unless they say so. PET-MAD ran with D3 dispersion. A covered cell keeps its whole layer, and no barrier to getting through that is counted. Against 15 barriers of small molecules on Ru, Rh, Ir and NiAl, derived from measurements (three are those of functionals that match molecular beams, one of them RPBE), the mean absolute error was 0.41 eV (46% of the mean size) in rev-vdW-DF2, 0.50 (55%) in r²SCAN+rVV10, 0.35 (39%) in optB88-vdW and 0.16 (18%) in RPBE. On average rev-vdW-DF2 put the 7 from the gas 0.56 eV (77%) too low, the 5 splittings on the surface 0.29 eV (31%) too low and the 3 recombinations 0.28 eV (22%) too high. In rev-vdW-DF2, 29 differences between them of over 0.2 eV (0.87 on average) were 58% off, and 86% had the right sign. So rev-vdW-DF2 missed our pass mark (0.2 eV and 25%, with differences under 50% off and 85% right in sign). RPBE met it. Trends between faces are barely tested. No measured case had a halogen, a precursor or a large ligand, or was on Mo or a silicide. That check is of clean faces. Among spectators only two values were checked, water's binding among O on Ru and CO's barrier to burning among O on Rh (with 0.44 of a layer, against the measured 0.5), and the mean absolute error was 0.18 eV (20% of the mean size) in rev-vdW-DF2, 0.33 (37%) in r²SCAN+rVV10, 0.18 (21%) in optB88-vdW and 0.27 (30%) in RPBE. These are too few for a pass."], "members": [{"member": "none", "rev-vdW-DF2": -1.55, "r²SCAN+rVV10": -1.73, "optB88-vdW": -1.36, "RPBE": -0.38}, {"member": "N(CH3)2*, 6 in the cell, or 3.9 a nm²", "note": "On the lowest proposed path DFT found no saddle, and its start relaxed straight to the products. Its own record lists doubts. ", "rev-vdW-DF2": -0.4, "r²SCAN+rVV10": -0.57, "optB88-vdW": -0.31, "RPBE": 1.36}, {"member": "I*, 10 in the cell, or 6.5 a nm²", "note": "Its own record lists doubts.", "rev-vdW-DF2": 1.29, "r²SCAN+rVV10": 1.47, "optB88-vdW": 1.5, "RPBE": 3.3}, {"member": "Br*, 12 in the cell, or 7.9 a nm²", "note": "Its own record lists doubts. ", "rev-vdW-DF2": 0.87, "r²SCAN+rVV10": 0.94, "optB88-vdW": 0.99, "RPBE": 2.44}, {"member": "CH3*, 12 in the cell, or 7.9 a nm²", "note": "Its own record lists doubts. ", "rev-vdW-DF2": 0.35, "r²SCAN+rVV10": 0.36, "optB88-vdW": 0.45, "RPBE": 2.35}, {"member": "CH3O*, 12 in the cell, or 7.9 a nm²", "note": "Its own record lists doubts. ", "r²SCAN+rVV10": -0.16, "optB88-vdW": 0.44, "RPBE": 2.38}, {"member": "Cl*, 12 in the cell, or 7.9 a nm²", "note": "Its own record lists doubts. ", "r²SCAN+rVV10": -0.53, "optB88-vdW": -0.46, "RPBE": 1.3}, {"member": "Si*, 18 in the cell, or 11.8 a nm²", "note": "Its own record lists doubts.", "rev-vdW-DF2": -0.46, "r²SCAN+rVV10": -0.63, "optB88-vdW": -0.37, "RPBE": 0.71}, {"member": "F*, 24 in the cell, or 15.7 a nm²", "note": "Its own record lists doubts. ", "r²SCAN+rVV10": 0.06, "optB88-vdW": 0.01, "RPBE": 1.42}, {"member": "Ta*, 27 in the cell, or 17.7 a nm²", "note": "Its own record lists doubts. ", "rev-vdW-DF2": -3.42, "r²SCAN+rVV10": -3.86, "optB88-vdW": -3.32, "RPBE": -2.41}]}]}